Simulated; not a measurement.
{"formula": "K2S", "space_group": "Fm-3m", "property": "relaxed structure and ground state", "method": {"name": "SCAN", "program": "VASP 6.6.1", "in_general": "The crystal is relaxed with density functional theory in VASP, a plane-wave PAW code, using SCAN, a meta-GGA functional, with spin. DFT starts from a learned potential's guess (PET-MAD or PET-OMat) where that lies near the starting structure, and from the starting structure too where the guess goes far. A few collinear magnetic orders are tried wherever a moment survives, and the relaxation keeps the starting symmetry unless such an order lowers it. All this is at 0 K, for perfectly ordered crystals, without zero-point energy, spin–orbit coupling, a Hubbard U or long-range dispersion forces. VASP gives the energies, forces and stresses, and our own optimiser moves the atoms and the cell, with the stress corrected for the finite cutoff."}, "values": {"volume_Å3_per_atom": 33.35, "density_g_per_cm3": 1.83, "formation_energy_eV_per_atom": -1.279, "band_gap_eV": 2.76, "least_direct_gap_eV": 2.96, "magnetic_order": "none"}, "structure": {"cell": {"a": 7.369}, "sites": [["K", "8c", 0.25, 0.25, 0.25], ["S", "4a", 0, 0, 0]], "relaxed_in": "SCAN", "starting_structure": "a measured one from the Crystallography Open Database", "before_relaxation": {"space_group": "Fm-3m", "cell": {"a": 7.391}, "sites": [["K", "8c", 0.25, 0.25, 0.25], ["S", "4a", 0, 0, 0]]}}, "measured": ["Measured at an unlisted temperature: a = 7.391 Å (Zintl et al., Zeitschrift für Elektrochemie und angewandte physikalische Chemie 40, 588, 1934; COD 1011375). Cells that old were often given in kX units, and so may be 0.2% too short. The relaxed volume is 0.9% smaller."], "notes_on_the_results": {"notes": ["Relaxed K₂S: space group Fm-3m, 3 atoms in the primitive cell, 33.35 Å³ per atom, 1.83 g/cm³", "Neighbours: K has 4 S at 3.19 Å [KS₄ tetrahedron]. S has 8 K at 3.19 Å [SK₈ cube]. The shortest K–K distance is 3.68 Å.", "Formation energy: −1.279 eV per atom, from bcc K (space group Im-3m) and orthorhombic S₈ (space group Fddd).", "Magnetism: no moments survive from a start with parallel spins.", "Band gap (SCAN): 2.76 eV, indirect, from X to Γ. The least direct gap is 2.96 eV, at Γ."]}, "run_times": {"this_calculation": ["VASP, SCAN single point, 2 runs (3 atoms): 24 s (4×4×4 k-mesh, spin-polarised, light settings) and 30 s (6×6×6 k-mesh) on 4 vCPUs (AMD EPYC).", "The learned potential PET-OMat, finite-difference Hessian to precondition DFT's relaxation (3 atoms): 14 s on 4 vCPUs (Intel Xeon).", "VASP, SCAN relaxation (3 atoms, 4×4×4 k-mesh, 3 steps): 48 s on 4 vCPUs (AMD EPYC).", "VASP, SCAN single point with band energies (3 atoms, 5×5×5 k-mesh, bands at 34 k-points): 60 s on 4 vCPUs (AMD EPYC).", "Together these used 12 vCPU-minutes."]}}